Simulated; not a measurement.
{"formula": "Ba2LaFeO5", "space_group": "P2_1/c", "property": "band gap", "method": {"name": "HSE06, without phonons or spin–orbit coupling", "program": "dft", "known_error": "In our tests on 44 magnetic insulators of 3d metals, HSE06 missed the measured gap, mostly an edge of absorption, by 0.7 eV on average, and was usually too wide."}, "notes": ["HSE06's band edges were sought on its k-mesh, at points where the ground state's bands lie at or near their edges, and where its own levels pointed to a narrower gap. So a place that symmetry doesn't fix is usually taken from those bands, and is only rough.", "Excitations within a partly filled d shell can absorb light far below this gap.", "Coordinates of k are in the reciprocal axes of the conventional cell.", "The remaining notes are on the crystal's structure and ground state.", "r²SCAN+U can choose the wrong magnetic order, or give one to a crystal that really has none."], "structure": {"cell": {"a": 7.789, "b": 6.21, "c": 14.976, "beta": 119.14}, "sites": [["Ba", "4e", 0.0997, 0.244, 0.1221], ["Ba", "4e", 0.351, 0.7446, 0.3141], ["La", "4e", 0.1792, 0.2387, 0.8846], ["Fe", "4e", 0.3358, 0.7248, 0.0781], ["O", "4e", 0.0264, 0.5222, 0.7683], ["O", "4e", 0.1281, 0.7134, 0.6067], ["O", "4e", 0.2772, 0.6129, 0.4614], ["O", "4e", 0.3146, 0.0725, 0.5456], ["O", "4e", 0.4122, 0.2188, 0.8105]], "relaxed_in": "r²SCAN+U (U = 2.5 eV on Fe)", "starting_structure": "a guess, made by putting other elements into another crystal's structure, and relaxing or resizing it with learned potentials"}, "values": {"band_gap_eV": 4.4, "gap_type": "indirect, but nearly direct", "valence_top_at": "near k = (0, 0.28, 0)", "conduction_bottom_at": "zone-boundary point k = (0.5, 0, 0)", "least_direct_gap_eV": 4.43, "least_direct_gap_at": "Γ", "sizes_of_the_largest_moments_within_atomic_spheres_μB": {"Fe": 3.75, "O": 0.18}}, "ground_state": {"method": "r²SCAN+U", "program": "dft", "energy_above_hull_meV_per_atom": 4, "band_gap_eV": 3.31, "magnetic_order": "antiferromagnetic"}, "run_times": {"this_property": ["HSE06 single point with band energies (36 atoms, 8 k-points, bands at 6 k-points, spin-polarised): 2.5 min on 16 vCPUs (AMD EPYC)."]}}